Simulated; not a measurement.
{"property": "XPS core-level shifts at a defect", "host": "silicon", "formula": "Si", "space_group": "Fd-3m", "defect": "Te on a site of Si next to an interstitial O", "symbol": "Te_Si–O_i(+2)", "charge": 2, "series": ["Core-level shifts of O in silicon", "Core-level shifts of Te in silicon", "Core-level shifts of the host's atoms around a guest on a site of Si next to an interstitial O in silicon"], "method": "Every value is calculated by DFT, and not measured, in the plane-wave PAW program VASP 6.6.1. The cell has 216 sites, on a lattice from r²SCAN in our DFT code, with one mean-value k-point, a cutoff of 410 eV and the PAW files O, Si_GW and Te_GW. The start is the lowest state of this charge in an earlier search of many sites, shapes and spins, in r²SCAN and HSE06. Its relaxation is in the meta-GGA r²SCAN, as a closed shell. That state's bonds, charges and core levels are used to choose at most three atoms, within 5.5 Å of the defect. On that structure, r²SCAN, the screened hybrid HSE06 and the GGA PBEsol give each one's binding energy as the difference of two total energies (ΔSCF), without and with a whole core hole. Its electron leaves the cell, the valence electrons relax, and the atoms and the other core electrons are held. The hole has no spin, and there is no spin–orbit coupling. Such an energy holds a constant of the PAW file, so only its shift is given, from a reference in the same supercell. Our own code aligns each cell with the perfect one by its far atoms' core levels, and takes out the potential of a charged defect's images, as Kumagai and Oba's point charges (Phys. Rev. B 89, 195205) in the crystal's calculated static permittivity. The warm-ups start from neutral atoms' density, which in a charged cell draws a harmless warning from VASP's mixer (BRMIX).", "definitions": "A positive shift is to a higher binding energy. It's that between two peaks of one sample, with one Fermi level, in the limit of few defects. A defect that moves the Fermi level also moves all the peaks together, which isn't counted. A charged defect's own potential is counted, with no screening by free carriers or by a nearby defect of the other sign. The initial-state part is from the Kohn–Sham core level in the ground state, and the screening part is the rest, which is negative where the electrons screen the hole better than at the reference. The final state is the one that an SCF with a closed shell reached, and there are no satellites, widths or intensities. Few atoms lie beside a dilute defect, so a shift doesn't show that its peak could be seen. A small v is a vacancy.", "lab_check": "This method missed its lab check, whose mark was a mean miss of 25%. On 36 shifts of a host's atom with one or two known bonds changed, r²SCAN's mean miss was 0.63 eV, or 56% of the measured shifts' mean size (59% in HSE06 and 52% in PBEsol). Of the 34 that were measured at 0.3 eV or more, it gave 33 the right sign and 1 almost no shift, but it gave the smaller shift of Si–H in silicon the wrong sign. All are lines of O, C, Si, Ge or As, so no metal's line was checked, and none was measured at a lone defect in a bulk crystal. They are of the same bond at a surface, at an interface or in a film, where its strain, screening and charge differ. Our shift was too large in 13 of the 14 where our defect was charged (mostly O–H), and too small in 15 of the 22 where it was neutral. On 6 shifts between two forms of a guest, mostly in heavily doped or implanted samples, r²SCAN's mean miss was 2.55 eV (89%), with every sign right. Most of that miss is from two shifts in SiO₂ between forms of opposite charge, which it made about 2.5 times too large.", "known_error": "In our tests in r²SCAN, a cell about twice as large moved 35 shifts at 16 charged defects by a mean 0.02 eV (1.5% of their mean size) and at most 0.08, and 12 shifts at 6 neutral ones by a mean 0.04 eV (6%) and at most 0.15, at a deep defect in silicon. A cutoff of 600 eV with harder PAW files for the light elements moved 20 shifts by a mean 0.01 eV (0.7%). Like atoms' core levels in the perfect cells differ by up to 0.04 eV, and mostly by under 0.01, so a shift of under 0.1 eV means little. Searching 61 defects again, with three times the random moves, found a lower state at 7 of their 183 stable charges (4%).", "notes": ["With one k-point, atoms that should be alike beside a deep defect in silicon can differ in their places and shifts, and the most shifted of them is the one given. ", "In our tests on a few gas molecules, the frozen core of this PAW file for Si made Si 2p shifts about 10% larger than all-electron ΔSCF's in PySCF with bonds to F or Cl, and about 20% with bonds to O."], "lines": [{"line": "O 1s", "atom": "O1", "which": "the defect's own O", "neighbours_in_r²SCAN": "2 Si at 1.60 to 1.63 Å", "against": "the line of O_i(0) in the same crystal", "shift_eV": {"r²SCAN": 0.92, "HSE06": 0.95, "PBEsol": 0.86}, "agreement_between_methods": "The three methods agree on the sign. They span 0.09 eV, or 10% of their mean size.", "parts_in_r²SCAN_eV": {"initial_state": 0.92, "screening": 0.0}, "alignment_and_images_included_in_r²SCAN_eV": 0.46, "reference_sites_in_r²SCAN": [{"neighbours": "2 Si at 1.61 Å"}]}, {"line": "Te 3d", "atom": "Te2", "which": "the defect's own Te", "neighbours_in_r²SCAN": "4 Si at 2.57 to 2.63 Å and 1 O at 3.04 Å", "against": "the line of Te_Si(+2) in the same crystal", "shift_eV": {"r²SCAN": -0.16, "HSE06": -0.16, "PBEsol": -0.15}, "agreement_between_methods": "The three methods agree on the sign. They span 0.01 eV, or 6% of their mean size.", "parts_in_r²SCAN_eV": {"initial_state": -0.19, "screening": 0.03}, "alignment_and_images_included_in_r²SCAN_eV": 0.01, "reference_sites_in_r²SCAN": [{"neighbours": "4 Si at 2.62 Å"}]}, {"line": "Si 2p", "atom": "Si3", "which": "the Si whose bonds the defect changes most, or one of several such, which is on or near a site of its own, 1.6 Å from the nearest part of the defect", "neighbours_in_r²SCAN": "1 O at 1.60 Å, 2 Si at 2.31 Å and 1 Te at 2.62 Å", "against": "the line of Si in the perfect crystal", "note": "With the hole the lowest empty level lies only 0.15 eV in PBEsol above the highest filled one, at this k-point. So some charge may have fallen towards that hole, or another final state may lie close by, and this shift is less sure.", "shift_eV": {"r²SCAN": 1.92, "HSE06": 1.99, "PBEsol": 1.72}, "agreement_between_methods": "The three methods agree on the sign. They span 0.27 eV, or 14% of their mean size.", "parts_in_r²SCAN_eV": {"initial_state": 1.64, "screening": 0.28}, "alignment_and_images_included_in_r²SCAN_eV": 0.48, "reference_sites_in_r²SCAN": [{"neighbours": "4 Si at 2.36 Å"}]}], "structure_in_r²SCAN": {"shape": "One O lies between the sites, with 2 Si at 1.60 to 1.63 Å. One Te lies on a 4-fold site of Si, with 4 Si at 2.57 to 2.63 Å and 1 O at 3.04 Å. Those two atoms are 3.04 Å apart. Of the host's other atoms, these have drawn apart: Si–Si from 2.36 to 3.19 Å.", "largest_force_eV_per_Å": 0.03, "triplet_above_the_closed_shell_at_this_structure_and_k_point_eV": 0.93, "nearest_and_most_shifted_atoms": {"columns": "atom, x, y and z (Å from the defect's middle), and initial-state shift (eV; O 1s, Si 2p and Te 3d) from its own site in the perfect crystal, or for one of the defect's own atoms from its reference", "rows": ["O1 -1.039 1.072 -0.278 +0.92", "Te2 1.039 -1.072 0.278 -0.19", "Si3 -0.322 0.310 -1.482 +1.64", "Si4 -2.046 2.029 0.577 +0.85", "Si5 2.515 -2.533 -1.234 +1.24", "Si6 -0.593 -2.445 1.822 +1.34", "Si7 2.416 0.567 1.811 +1.36", "Si8 -0.489 3.266 1.786 +0.31", "Si9 -3.281 0.461 1.778 +0.31", "Si10 -3.252 3.229 -1.014 +0.26", "Si11 1.069 1.804 -2.556 +0.51", "Si12 -1.828 -1.080 -2.543 +0.51", "Si13 3.729 -3.750 0.339 +0.57", "Si14 0.918 -3.741 -2.462 +0.63", "Si15 3.720 -0.935 -2.464 +0.63", "Si16 0.943 -3.702 3.078 +0.64", "Si17 0.866 1.821 3.070 +0.66", "Si18 -1.846 -0.891 3.074 +0.66"]}, "references": {"O_i(0)": "One O lies between the sites, with 2 Si at 1.61 Å. Of the host's other atoms, these have drawn apart: Si–Si from 2.36 to 3.21 Å.", "Te_Si(+2)": "One Te lies on a 4-fold site of Si, with 4 Si at 2.62 Å."}, "primitive_cell_Å": ["0.0000 2.7221 -2.7221", "-2.7221 -2.7221 0.0000", "0.0000 2.7221 2.7221"], "supercell_matrix": [[-3, -6, -3], [-3, 0, 3], [-3, 0, -3]], "nearest_image_Å": 16.3}, "run_times": ["r²SCAN relaxation in VASP, with core levels and a triplet's single point, 2 runs (216 to 217 atoms): 1,312 to 1,975 s each on 16 vCPUs (AMD EPYC).", "r²SCAN relaxation of the perfect cell in VASP, with core levels and Bader charges (216 atoms): 645 s on 16 vCPUs (AMD EPYC).", "r²SCAN relaxation in VASP, with core levels, a triplet's single point and Bader charges (217 atoms): 2,161 s on 16 vCPUs (AMD EPYC).", "r²SCAN single point in VASP, and its Bader charges in critic2 (216 atoms): 600 s on 16 vCPUs (AMD EPYC).", "r²SCAN single points without a core hole and with each, in VASP, from a semilocal warm-up, 4 runs (216 to 217 atoms): 750 to 2,928 s each on 16 vCPUs (AMD EPYC).", "HSE06 single point without a core hole, in VASP, from a semilocal warm-up, 4 runs (216 to 217 atoms): 1,399 to 1,784 s each on 16 vCPUs (AMD EPYC).", "HSE06 single point with a core hole, in VASP, from a semilocal warm-up, 6 runs (216 to 217 atoms): 1,311 to 2,652 s each on 16 vCPUs (AMD EPYC).", "PBEsol single points without a core hole and with each, in VASP, from a semilocal warm-up, 4 runs (216 to 217 atoms): 412 to 905 s each on 16 vCPUs (AMD EPYC, Intel Xeon).", "PBEsol single point without a core hole, in VASP, from a semilocal warm-up (216 atoms): 205 s on 16 vCPUs (AMD EPYC)."]}